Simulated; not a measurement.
{"formula": "NaMn3Br8", "space_group": "C2/m", "property": "Bader charges", "method": {"name": "r²SCAN+U+rVV10 (U = 1.7 eV on Mn), with Bader's analysis of the density", "program": "our DFT code", "known_error": "In our tests on over 100 crystals, our DFT code's and VASP's mean charges of an element differed by 0.01 e in the median, and by about 0.3 e at most, in perchlorates, where our DFT code's match a calculation with all the electrons."}, "notes": ["A Bader charge is not an oxidation state: in a salt it's usually smaller, and in an alloy it also counts how the atoms share the space.", "Our own script averages the atoms' charges, and gives any maximum of the density on a bond between two like atoms of a non-metal or metalloid to those atoms.", "Electrons between the atoms, as in an electride, count as an atom's unless the density has a maximum there.", "The remaining notes are on the crystal's structure and ground state.", "r²SCAN+U+rVV10 can choose the wrong magnetic order, or give one to a crystal that really has none."], "caution": "The crystal's structure or ground state is in some doubt; see the notes after the results.", "structure": {"cell": {"a": 13.6, "b": 7.735, "c": 7.449, "beta": 124.29}, "sites": [["Na", "2a", 0, 0, 0], ["Mn", "2b", 0, 0.5, 0], ["Mn", "4e", 0.25, 0.25, 0], ["Br", "4i", 0.2519, 0, 0.2417], ["Br", "4i", 0.249, 0, 0.7463], ["Br", "8j", 0.0072, 0.2724, 0.758]], "relaxed_in": "r²SCAN+U+rVV10 (U = 1.7 eV on Mn)", "starting_structure": "a calculated one from the Alexandria database"}, "values": {"mean_charges_e": {"Na": 0.86, "Mn": 1.38, "Br": -0.62}, "mean_basin_volumes_Å3": {"Na": 8.5, "Mn": 11.9, "Br": 34.8}}, "ground_state": {"method": "r²SCAN+U+rVV10", "program": "our DFT code", "energy_above_hull_meV_per_atom": 41, "magnetic_order": "ferromagnetic"}, "notes_on_the_results": {"notes": ["The remaining notes are on the crystal's structure and ground state.", "The ground state's Fermi level lies about 0.4 eV below a gap of about 2.8 eV, with 1 hole between them for every 12 atoms.", "The crystal comes out as a metal with its U, which suits insulators: a U favours moments, and an order of charges or orbitals that would open a gap can be missed."]}, "run_times": {"this_property": ["Our DFT code, r²SCAN+U+rVV10 single point with Bader charges (12 atoms, 384 k-points, spin-polarised): 1.9 min on 16 vCPUs (Intel Xeon)."]}}